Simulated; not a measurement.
{"formula": "Ni7Rh2Pd", "space_group": "P-1", "property": "band gap", "method": {"name": "HSE06, without phonons or spin–orbit coupling", "program": "dft", "known_error": "In our tests HSE06 closed several narrow gaps, of up to 0.3 eV, and an optical one of 0.75 eV. A zero can also be false where the real crystal has a lower symmetry."}, "notes": ["The remaining notes are on the crystal's structure and ground state.", "r²SCAN can give a metal moments that are too large, or that the real one lacks, and can choose the wrong order."], "caution": "The crystal's structure or ground state is in some doubt; see the notes after the results.", "values": {"band_gap_eV": 0.0}, "structure": {"cell": {"a": 4.401, "b": 4.458, "c": 6.748, "alpha": 102.91, "beta": 108.48, "gamma": 99.55}, "sites": [["Ni", "1a", 0, 0, 0], ["Ni", "2i", 0.1986, 0.5919, 0.1916], ["Ni", "2i", 0.396, 0.1901, 0.3934], ["Ni", "2i", 0.4011, 0.7036, 0.9031], ["Rh", "2i", 0.2133, 0.1086, 0.7123], ["Pd", "1g", 0, 0.5, 0.5]], "relaxed_in": "r²SCAN", "starting_structure": "a calculated one from the Alexandria database"}, "ground_state": {"method": "r²SCAN", "program": "dft", "energy_above_hull_meV_per_atom": 35, "band_gap_eV": 0.0, "magnetic_order": "ferromagnetic"}, "notes_on_the_results": {"notes": ["Neither spin has a gap at the Fermi level in HSE06.", "The remaining notes are on the crystal's structure and ground state.", "The ground state leaves out spin–orbit coupling, which is strong on Rh, and can change or remove the moments, and with them the order and any gap."]}, "run_times": {"this_property": ["HSE06 single point with band energies (10 atoms, 140 k-points, bands at 17 k-points, spin-polarised): 96 s on 16 vCPUs (AMD EPYC).", "HSE06 single point (10 atoms, 140 k-points, spin-polarised): 2.2 min on 16 vCPUs (AMD EPYC).", "Together these used 61 vCPU-minutes."]}}